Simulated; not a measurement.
{"series": "infrared bands: on amorphous SiO₂ with 4.1 OH per nm²: SiMe₃Cl binds at O–H and loses L as HL", "what_changes": "which ligand L reacts", "about": "These values are gathered from the members' own records, and the series may have further members that aren't given here. A pair of members is compared in the methods that have both. The methods disagree on it if two put it in opposite orders, each by more than any stated margin, and it's otherwise too close to tell if one is within that margin. Signs are counted likewise. A percentage is null where the mean size is within the margin. Agreement between methods doesn't show that they're right.", "quantities": [{"quantity": "the harmonic wavenumber of the mean C–H stretch of CH₃ on M, after the step, in cm⁻¹", "methods_and_checks": ["Plane-wave PAW DFT on slabs in VASP 6.6.1, with each method's force constants at its own minimum, for the atoms around the named group alone. In the quantity's name, M stands for an added group's central atom, A for one of the face's own atoms other than C, N, O or a chalcogen, and Hal for a halogen. A mean is over r²SCAN+rVV10's modes of that motion, by our code's assignment, whatever their phase or intensity, so neither it nor a highest mode need be where a member's band peaks. The other methods' modes are matched to those. Anharmonicity, which these values lack, lowers a stretch of H by about 4%, or more if it's hydrogen-bonded. Against 27 measured bands of groups on oxides and nitrides, mostly as powders or films, r²SCAN+rVV10's wavenumbers (with anharmonicity for stretches of H, and otherwise harmonic) are a median 1.5% off, or 27 cm⁻¹, with 11 too high. 25 are within 6%, and the worst is 9% off. Of 24 differences of 20 cm⁻¹ or more between like bands, 19 have the right sign, and their median error is 60%. 2 more measured bands couldn't be matched with a calculated one. 1 hadn't finished, and couldn't turn the verdict. That missed our marks, which were a median of 2.5%, nine in ten within 6%, four signs in five, and differences to 50%."], "members": [{"member": "Cl", "note": "Here it's the mean C–H stretch of CH₃ on Si.", "r²SCAN+rVV10": 3066.0, "rev-vdW-DF2": 2982.0, "PBEsol": 3003.0}, {"member": "Me", "note": "Here it's the mean C–H stretch of CH₃ on Si.", "r²SCAN+rVV10": 3082.0, "rev-vdW-DF2": 2999.0, "PBEsol": 3018.0}], "agreement": {"margin": 10.0, "all methods": {"on_each_member's_sign": {"agree": 2, "disagree": 0}, "on_each_pair's_order": {"agree": 1, "disagree": 0}}, "rev-vdW-DF2 against r²SCAN+rVV10": {"on_each_member's_sign": {"agree": 2, "disagree": 0}, "on_each_pair's_order": {"agree": 1, "disagree": 0}, "mean_difference": -83.5, "mean_absolute_difference_as_percent_of_the_mean_size": 2.7, "mean_absolute_difference_in_changes_between_members_as_percent_of_their_mean_size": 6.2}, "PBEsol against r²SCAN+rVV10": {"on_each_member's_sign": {"agree": 2, "disagree": 0}, "on_each_pair's_order": {"agree": 1, "disagree": 0}, "mean_difference": -63.5, "mean_absolute_difference_as_percent_of_the_mean_size": 2.1, "mean_absolute_difference_in_changes_between_members_as_percent_of_their_mean_size": 6.2}}}, {"quantity": "the harmonic wavenumber of the highest heavy-atom stretch of O on A and M, after the step, in cm⁻¹", "methods_and_checks": ["Plane-wave PAW DFT on slabs in VASP 6.6.1, with each method's force constants at its own minimum, for the atoms around the named group alone. In the quantity's name, M stands for an added group's central atom, A for one of the face's own atoms other than C, N, O or a chalcogen, and Hal for a halogen. A mean is over r²SCAN+rVV10's modes of that motion, by our code's assignment, whatever their phase or intensity, so neither it nor a highest mode need be where a member's band peaks. The other methods' modes are matched to those. Anharmonicity, which these values lack, lowers a stretch of H by about 4%, or more if it's hydrogen-bonded. Against 27 measured bands of groups on oxides and nitrides, mostly as powders or films, r²SCAN+rVV10's wavenumbers (with anharmonicity for stretches of H, and otherwise harmonic) are a median 1.5% off, or 27 cm⁻¹, with 11 too high. 25 are within 6%, and the worst is 9% off. Of 24 differences of 20 cm⁻¹ or more between like bands, 19 have the right sign, and their median error is 60%. 2 more measured bands couldn't be matched with a calculated one. 1 hadn't finished, and couldn't turn the verdict. That missed our marks, which were a median of 2.5%, nine in ten within 6%, four signs in five, and differences to 50%."], "members": [{"member": "Cl", "note": "Here it's the highest heavy-atom stretch of O on two Si.", "r²SCAN+rVV10": 1129.0, "rev-vdW-DF2": 1096.0, "PBEsol": 1111.0}, {"member": "Me", "note": "Here it's the highest heavy-atom stretch of O on two Si.", "r²SCAN+rVV10": 1146.0, "rev-vdW-DF2": 1103.0, "PBEsol": 1118.0}], "agreement": {"margin": 10.0, "all methods": {"on_each_member's_sign": {"agree": 2, "disagree": 0}, "on_each_pair's_order": {"agree": 0, "disagree": 0, "too_close_to_tell": 1}}, "rev-vdW-DF2 against r²SCAN+rVV10": {"on_each_member's_sign": {"agree": 2, "disagree": 0}, "on_each_pair's_order": {"agree": 0, "disagree": 0, "too_close_to_tell": 1}, "mean_difference": -38.0, "mean_absolute_difference_as_percent_of_the_mean_size": 3.3, "mean_absolute_difference_in_changes_between_members_as_percent_of_their_mean_size": 58.8}, "PBEsol against r²SCAN+rVV10": {"on_each_member's_sign": {"agree": 2, "disagree": 0}, "on_each_pair's_order": {"agree": 0, "disagree": 0, "too_close_to_tell": 1}, "mean_difference": -23.0, "mean_absolute_difference_as_percent_of_the_mean_size": 2.0, "mean_absolute_difference_in_changes_between_members_as_percent_of_their_mean_size": 58.8}}}, {"quantity": "the harmonic wavenumber of the mean umbrella of CH₃ on M, after the step, in cm⁻¹", "methods_and_checks": ["Plane-wave PAW DFT on slabs in VASP 6.6.1, with each method's force constants at its own minimum, for the atoms around the named group alone. In the quantity's name, M stands for an added group's central atom, A for one of the face's own atoms other than C, N, O or a chalcogen, and Hal for a halogen. A mean is over r²SCAN+rVV10's modes of that motion, by our code's assignment, whatever their phase or intensity, so neither it nor a highest mode need be where a member's band peaks. The other methods' modes are matched to those. Anharmonicity, which these values lack, lowers a stretch of H by about 4%, or more if it's hydrogen-bonded. Against 27 measured bands of groups on oxides and nitrides, mostly as powders or films, r²SCAN+rVV10's wavenumbers (with anharmonicity for stretches of H, and otherwise harmonic) are a median 1.5% off, or 27 cm⁻¹, with 11 too high. 25 are within 6%, and the worst is 9% off. Of 24 differences of 20 cm⁻¹ or more between like bands, 19 have the right sign, and their median error is 60%. 2 more measured bands couldn't be matched with a calculated one. 1 hadn't finished, and couldn't turn the verdict. That missed our marks, which were a median of 2.5%, nine in ten within 6%, four signs in five, and differences to 50%."], "members": [{"member": "Cl", "note": "Here it's the mean umbrella of CH₃ on Si.", "r²SCAN+rVV10": 1270.0, "rev-vdW-DF2": 1241.0, "PBEsol": 1214.0}, {"member": "Me", "note": "Here it's the mean umbrella of CH₃ on Si.", "r²SCAN+rVV10": 1278.0, "rev-vdW-DF2": 1249.0, "PBEsol": 1223.0}], "agreement": {"margin": 10.0, "all methods": {"on_each_member's_sign": {"agree": 2, "disagree": 0}, "on_each_pair's_order": {"agree": 0, "disagree": 0, "too_close_to_tell": 1}}, "rev-vdW-DF2 against r²SCAN+rVV10": {"on_each_member's_sign": {"agree": 2, "disagree": 0}, "on_each_pair's_order": {"agree": 0, "disagree": 0, "too_close_to_tell": 1}, "mean_difference": -29.0, "mean_absolute_difference_as_percent_of_the_mean_size": 2.3, "mean_absolute_difference_in_changes_between_members_as_percent_of_their_mean_size": null}, "PBEsol against r²SCAN+rVV10": {"on_each_member's_sign": {"agree": 2, "disagree": 0}, "on_each_pair's_order": {"agree": 0, "disagree": 0, "too_close_to_tell": 1}, "mean_difference": -55.5, "mean_absolute_difference_as_percent_of_the_mean_size": 4.4, "mean_absolute_difference_in_changes_between_members_as_percent_of_their_mean_size": null}}}]}